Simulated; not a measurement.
{"formula": "Y2Ir5InB2", "space_group": "P4/mbm", "property": "orbital make-up of the electronic states", "method": {"name": "r²SCAN, with Löwdin's projections of the states", "program": "our DFT code", "known_error": "In our tests on 61 crystals, our DFT code and VASP agreed within 0.05 eV on a centre and 1 point on a share nine times in ten, but another choice of orbitals often changes a share by 10 to 60% of itself, and typically moves a centre by 0.1 eV, or by 0.3 for an early metal's d and 0.7 for a metal's p."}, "notes": ["Our DFT code projects the states on free atoms' orbitals, made orthogonal by Löwdin's method, and our own script averages over energy, so counts and shares are approximate.", "A shell's centre is the mean energy of the middle 80% of its filled states, over all its element's atoms, and its marks are the means around their 10% and 90% points. Its count includes its share of the bonds, so a formally empty shell has one too.", "Energies are from the Fermi level, and states are counted down to −12 eV, or −17 for Y 4d, In 5s, In 5p and B 2p. A shell may have gaps between its marks, so its centre is a mean and needn't be a level. Weight in a distant band can pull a mark far out, and the centre too.", "Densities of states are of both spins, and are converged to about 5%, except beside narrow peaks and in dips. Those at the Fermi level are averaged over about 0.1 eV, so beside a steep edge they take in its tail.", "The rest of the states lies in shells that aren't named, such as most elements' outer s, or in no orbital, as between the atoms. Most metals' empty p shells aren't projected on, so their neighbours' counts and shares take in part of that weight.", "The d shell of Y is wide enough to take in part of the neighbours' states, so its weight in the filled states and at the Fermi level can be too high.", "These states are calculated without spin–orbit coupling, which would split In 5p and Ir 5d."], "values": {"filled_shells": {"Y 4d": {"electrons_per_atom": 2.1, "centre_eV": -3.4, "lower_mark_eV": -7.1, "upper_mark_eV": -0.8}, "Ir 5d": {"electrons_per_atom": 7.9, "centre_eV": -3.22, "lower_mark_eV": -5.9, "upper_mark_eV": -1.3}, "In 5s": {"electrons_per_atom": 1.0, "centre_eV": -6.95, "lower_mark_eV": -8.8, "upper_mark_eV": -4.2}, "In 5p": {"electrons_per_atom": 2.4, "centre_eV": -3.73, "lower_mark_eV": -7.2, "upper_mark_eV": -1.2}, "B 2p": {"electrons_per_atom": 2.5, "centre_eV": -4.9, "lower_mark_eV": -7.2, "upper_mark_eV": -1.5}}, "states_at_the_fermi_level_per_eV_per_atom": 0.23, "mean_states_per_eV_per_atom_in_ranges_from_the_fermi_level": {"−1.5 to 0 eV": 0.48, "−0.3 to 0 eV": 0.28, "0 to 0.3 eV": 0.17, "0 to 1.5 eV": 0.34}, "shares_at_the_fermi_level_percent": {"Ir 5d": 55, "Y 4d": 18, "B 2p": 7, "In 5p": 3, "the rest": 16}, "states_at_the_fermi_level_per_eV_per_atom_of_its_element": {"Y 4d": 0.21, "Ir 5d": 0.25, "In 5s": 0.011, "In 5p": 0.076, "B 2p": 0.081}}, "structure": {"cell": {"a": 9.712, "c": 3.183}, "sites": [["Y", "4g", 0.1775, 0.6775, 0], ["Ir", "2c", 0, 0.5, 0.5], ["Ir", "8j", 0.0694, 0.2274, 0.5], ["In", "2a", 0, 0, 0], ["B", "4g", 0.3799, 0.8799, 0]], "relaxed_in": "r²SCAN", "starting_structure": "a calculated one from the Alexandria database"}, "ground_state": {"method": "r²SCAN", "program": "our DFT code", "energy_above_hull_meV_per_atom": 0, "magnetic_order": "none"}, "notes_on_the_results": {"notes": ["Within 1.5 eV of the Fermi level the density of states, per eV and atom and averaged over about 0.1 eV, is highest (1.01) at the lower end of that range. Within 1.5 eV of the Fermi level it is lowest (0.16) at +0.15 eV."]}, "run_times": {"this_property": ["Our DFT code, r²SCAN single point with density of states (20 atoms, 176 k-points, 1,029-point k-mesh for the density of states): 33 s on 16 vCPUs (AMD EPYC)."]}}